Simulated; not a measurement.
{"formula": "NiPd2Pt3", "space_group": "C2/c", "property": "plasma frequency and Fermi velocity", "method": {"name": "r²SCAN", "program": "The DFT code and BoltzTraP2 26.3.1", "known_error": "In our tests on 28 metals, its plasma frequencies missed the measured ones by 13% in the median and were mostly too high, most of all in the magnets Fe and FeSn, at 1.7 and 2.6 times the measured."}, "notes": ["The sums over the Fermi surface are at 300 K, without spin–orbit coupling. The plasma frequency is Drude's, unscreened. All electrons are taken to have one mean free path λ, which isn't calculated. Correlations that make electrons heavier are left out.", "These are the figures of the magnetic order that is given, and can change much with that order.", "The remaining notes are on the crystal's structure and ground state.", "r²SCAN can give a metal moments that are too large, or that the real one lacks, and can choose the wrong order."], "caution": "Some of these results are doubtful; see the notes after them.", "structure": {"cell": {"a": 13.344, "b": 5.496, "c": 4.777, "beta": 90.03}, "sites": [["Ni", "4e", 0, 0.1289, 0.25], ["Pd", "8f", 0.1628, 0.1211, 0.5786], ["Pt", "4e", 0, 0.6346, 0.25], ["Pt", "8f", 0.164, 0.373, 0.081]], "relaxed_in": "r²SCAN", "starting_structure": "a calculated one from the Alexandria database"}, "values": {"plasma_frequency_eV": 4.47, "rms_fermi_velocity_1e5_m_per_s": 3.15, "resistivity_times_mean_free_path_1e-16_ohm_m2": 9.6, "lowest_plasma_frequency_eV": 3.66, "highest_plasma_frequency_eV": 4.87, "resistivity_times_mean_free_path_along_best_axis_1e-16_ohm_m2": 8.26, "resistivity_times_mean_free_path_along_worst_axis_1e-16_ohm_m2": 12.6, "spin_polarisation_of_current_percent": 12}, "ground_state": {"method": "r²SCAN", "program": "dft", "energy_above_hull_meV_per_atom": 44, "magnetic_order": "ferromagnetic"}, "notes_on_the_results": {"notes": ["The plasma frequency is 4.87 eV along b, 4.77 at 3° from c and 3.66 at 3° from the normal to the bc plane, with a root mean square of 4.47.", "The resistivity times λ is 8.26 × 10⁻¹⁶ Ω m² along b, 8.92 at 4° from c and 12.6 at 4° from the normal to the bc plane, with a harmonic mean of 9.60.", "The mean plasma frequency is 3.35 eV for the majority spin and 2.95 eV for the minority spin, which add in squares. In these sums the two spins have 0.38 and 0.74 states per eV and atom, with root-mean-square velocities of 4.08 and 2.56 × 10⁵ m/s. With one relaxation time, the current's spin polarisation is 12%, in favour of the majority spin.", "A check of the slopes at some points suggests that the interpolation makes the plasma frequency about 6% too low."]}, "run_times": {"this_property": ["r²SCAN single point with band energies, 76 runs (12 atoms, 540 k-points, spin-polarised): from 35 s (bands at 345 k-points) to 2.7 min (bands at 286 k-points) on 16 vCPUs, summing to 75 min.", "BoltzTraP2, band interpolation and Boltzmann transport, 4 runs (12 atoms): from 12 s (24 bands, 116 irreducible k-points) to 41 s (26 bands, 2,414 irreducible k-points) on 4 vCPUs (Intel Xeon), summing to 92 s.", "BoltzTraP2, band interpolation and Boltzmann transport, 2 runs (12 atoms, 26 bands): 2.2 min (6,656 irreducible k-points) and 10 min (13,804 irreducible k-points) on 32 vCPUs (Intel Xeon).", "Together these used 27 vCPU-hours."]}}